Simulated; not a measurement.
{"formula": "Ba3InBi3", "space_group": "P6_3/m", "property": "spin–orbit splittings at the band edges", "method": {"name": "r²SCAN with spin–orbit coupling", "program": "dft", "known_error": "In our tests on 11 semiconductors with no atom heavier than tellurium, r²SCAN's split-off energies were typically 5% under the measured ones (in Carrier and Wei, arXiv:cond-mat/0403409), while its gaps are usually too narrow, and its spin splittings have had only one test against measurement (Sakano et al., arXiv:1205.3005)."}, "notes": ["The bands, and so the gap, were made self-consistent with spin–orbit coupling, with no atom moved.", "The crystal has an inversion, which with time reversal keeps every level twofold, so no band's spins are split.", "Coordinates of k are in the reciprocal axes of the conventional cell.", "The remaining notes are on the crystal's structure and ground state.", "Without spin–orbit coupling, the gap in r²SCAN+rVV10 of a compound of Pb, Bi or Po can be far wider than the real one, as it is in PbTe and Bi₂Te₃.", "With spin–orbit coupling a gap in r²SCAN+rVV10 is usually too narrow, so it needn't be nearer the real one than the gap without."], "caution": "The crystal's structure or ground state is in some doubt; see the notes after the results.", "values": {"r²SCAN_gap_without_the_coupling_eV": 0.82, "r²SCAN_gap_with_the_coupling_eV": 0.66, "valence_top_at": "near k = (0.15, 0.33, 0)", "conduction_bottom_at": "Γ", "valence_spin_splitting_meV": 0, "valence_spin_splitting_coefficient_α_eV_Å": 0, "conduction_spin_splitting_meV": 0, "conduction_spin_splitting_coefficient_α_eV_Å": 0}, "structure": {"cell": {"a": 10.226, "c": 7.217}, "sites": [["Ba", "6h", 0.3636, 0.062, 0.25], ["In", "2c", "1/3", "2/3", 0.25], ["Bi", "6h", 0.0674, 0.6931, 0.25]], "relaxed_in": "r²SCAN+rVV10", "starting_structure": "a calculated one from the Alexandria database"}, "ground_state": {"method": "r²SCAN+rVV10", "program": "dft", "energy_above_hull_meV_per_atom": 99, "magnetic_order": "none"}, "notes_on_the_results": {"notes": ["Without the coupling, neither edge is a threefold level that lies clear of the other bands, so no split-off energy is given.", "The remaining notes are on the crystal's structure and ground state.", "The crystal lies 99 meV per atom above another structure of this formula, one built by analogy with a form of Ba₃InAs₃, in space group Pnma."]}, "run_times": {"this_property": ["r²SCAN single point, 2 runs (14 atoms): 17 s (36 k-points) and 23 s (80 k-points) on 4 vCPUs (Intel Xeon).", "r²SCAN single point with band energies, 3 runs (14 atoms, 45 k-points): from 12 s (bands at 38 k-points) to 16 s (bands at 47 k-points) on 16 vCPUs (AMD EPYC), summing to 40 s.", "r²SCAN+SOC single point with band energies (14 atoms, 36 k-points, with a search for the band edges over many further k-points): 22 s on 16 vCPUs (AMD EPYC).", "Together these used 19 vCPU-minutes."]}}